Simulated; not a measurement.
{"formula": "BaInTaO5", "space_group": "C2/c", "property": "Seebeck coefficient against doping and temperature", "of": {"carriers": "electrons"}, "method": {"name": "Boltzmann equation at a constant relaxation time, on HSE06's bands with spin–orbit coupling, as our own script fitted them to its levels and r²SCAN's", "program": "The DFT code and BoltzTraP2 26.3.1", "known_error": "In our only tests with gaps over 1 eV in r²SCAN, on three oxides and TiCoSb, whose gaps reach 2.2 eV, it fell short of all 14 measured coefficients, typically by a third."}, "notes": ["BoltzTraP2 interpolated the bands from 174 k-points that symmetry leaves distinct, and misses further points near the edges by about 1 meV.", "Each mass is that of one parabolic band with as many electrons and the same conductivity or Seebeck coefficient.", "The values without an axis are for grains of all orientations side by side. In so low a symmetry the axes are the conductivity's principal ones, which are found anew at each doping and temperature.", "While one sign of carrier conducts, the coefficient depends on how the relaxation time changes with energy, and not on its length. The second set of values has scattering in proportion to the density of states, which in doped crystals missed measurements by more, nearly always falling short, and sometimes had the wrong sign.", "The highest power factor is sought among the dopings of 10¹⁷ to 10²¹ per cm³ that give the coefficient the carriers' own sign, and leave the Fermi level within 0.5 eV of the gap.", "Doping only moves the Fermi level in the static crystal's bands, which is crude at 10²¹ per cm³. Phonon drag and polarons are left out, and whether the crystal can be so doped or so heated isn't calculated.", "The remaining notes are on the crystal's structure and ground state.", "In a wide-gap oxide of Ti, V, Nb, Ta, Mo or W, the gap in r²SCAN is typically 0 to 15% below the measured edge of absorption, by our tests."], "caution": "Some of these results are doubtful; see the notes after them.", "structure": {"cell": {"a": 7.218, "b": 9.798, "c": 7.71, "beta": 113.15}, "sites": [["Ba", "4e", 0, 0.3272, 0.25], ["In", "4e", 0, 0.691, 0.25], ["Ta", "4a", 0, 0, 0], ["O", "4e", 0, 0.0471, 0.25], ["O", "8f", 0.0939, 0.1907, 0.5827], ["O", "8f", 0.2143, 0.4416, 0.9186]], "relaxed_in": "r²SCAN", "starting_structure": "a guess, made by putting other elements into a known structure and scaling its cell"}, "values": {"net_doping_per_cm3": [1e+18, 1e+19, 1e+20, 1e+21], "seebeck_coefficient_microvolt_per_K": {"300 K": [-399, -209, -67, null], "600 K": [-491, -295, -123, null], "900 K": [-546, -349, -167, null]}, "seebeck_coefficient_with_scattering_by_density_of_states_microvolt_per_K": {"300 K": [-347, -163, -38, null], "600 K": [-436, -243, -78, null], "900 K": [-488, -291, -112, null]}, "seebeck_coefficient_by_axis_microvolt_per_K": {"best conducting": {"300 K": [-399, -209, -67, null], "600 K": [-490, -295, -123, null], "900 K": [-546, -349, -166, null]}, "second": {"300 K": [-399, -209, -67, null], "600 K": [-490, -295, -122, null], "900 K": [-545, -348, -165, null]}, "third": {"300 K": [-399, -209, -68, null], "600 K": [-492, -297, -125, null], "900 K": [-549, -352, -170, null]}}, "conductivity_over_relaxation_time_1e18_per_ohm_m_s": {"300 K": [0.058, 0.57, 5.2, null], "600 K": [0.054, 0.54, 5.0, null], "900 K": [0.05, 0.5, 4.7, null]}, "conductivity_over_relaxation_time_by_axis_1e18_per_ohm_m_s": {"best conducting": {"300 K": [0.072, 0.71, 6.4, null], "600 K": [0.067, 0.66, 6.2, null], "900 K": [0.062, 0.62, 5.8, null]}, "second": {"300 K": [0.062, 0.61, 5.5, null], "600 K": [0.057, 0.57, 5.3, null], "900 K": [0.053, 0.53, 4.9, null]}, "third": {"300 K": [0.041, 0.4, 3.7, null], "600 K": [0.038, 0.38, 3.6, null], "900 K": [0.036, 0.36, 3.4, null]}}, "fermi_level_above_the_conduction_band_bottom_eV": {"300 K": [-0.05, 0.02, 0.15, null], "600 K": [-0.17, -0.04, 0.13, null], "900 K": [-0.3, -0.12, 0.1, null]}, "conductivity_mass_in_electron_masses": {"300 K": [0.49, 0.49, 0.54, null], "600 K": [0.52, 0.52, 0.56, null], "900 K": [0.56, 0.56, 0.6, null]}, "seebeck_mass_in_electron_masses": {"300 K": [0.48, 0.48, 0.5, null], "600 K": [0.49, 0.49, 0.5, null], "900 K": [0.5, 0.5, 0.51, null]}, "highest_power_factor_over_relaxation_time_1e10_W_per_m_K2_s": {"300 K": 2.9, "600 K": 7.7, "900 K": 13}, "doping_at_that_power_factor_per_cm3": {"300 K": 3e+19, "600 K": 8e+19, "900 K": 1e+20}, "seebeck_coefficient_at_that_power_factor_microvolt_per_K": {"300 K": -137, "600 K": -140, "900 K": -143}, "gap_of_these_bands_eV": 4.28}, "ground_state": {"method": "r²SCAN", "program": "dft", "energy_above_hull_meV_per_atom": 96, "magnetic_order": "none"}, "notes_on_the_results": {"notes": ["The bands are r²SCAN's, corrected by a fit to HSE06's own levels at 38 k-points. Near the edges the fit misses a point that is left out of it by about 2 meV, on average.", "The bands have a gap of 4.28 eV, against a gap of 3.23 eV in r²SCAN with spin–orbit coupling.", "Within 0.3 eV of their bottom, the conduction bands have minima at Γ (one valley).", "A null Seebeck coefficient at one doping is where the Fermi level would lie over 0.5 eV beyond the gap, which wasn't calculated."]}, "run_times": {"this_property": ["r²SCAN+SOC single point with band energies, 5 runs (16 atoms, 45 k-points): from 17 s (bands at 8 k-points) to 34 s (bands at 55 k-points) on 16 vCPUs, summing to 2.1 min.", "Gaussian-process model of a hybrid's correction to the bands, 3 runs: 2 to 4 s each on 4 vCPUs (Intel Xeon), summing to 8 s.", "HSE06+SOC single point with band energies, 2 runs (16 atoms, 18 k-points, light settings): 2.5 min (bands at 18 k-points) and 3.6 min (bands at 12 k-points) on 16 vCPUs (Intel Xeon).", "BoltzTraP2, band interpolation and Boltzmann transport (16 atoms, 13 bands, 174 irreducible k-points): 13 s on 4 vCPUs (Intel Xeon).", "BoltzTraP2, band interpolation and search for valleys (16 atoms, 13 bands, 174 irreducible k-points): 5 s on 4 vCPUs (Intel Xeon).", "Together these used 2.2 vCPU-hours."]}}